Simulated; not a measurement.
{"formula": "TlCdInBr4", "space_group": "P2_1/m", "property": "orbital make-up of the electronic states", "method": {"name": "r²SCAN+rVV10, with Löwdin's projections of the states", "program": "our DFT code", "known_error": "In our tests on 61 crystals, our DFT code and VASP agreed within 0.05 eV on a centre and 1 point on a share nine times in ten, but another choice of orbitals often changes a share by 10 to 60% of itself, and typically moves a centre by 0.1 eV, or by 0.3 for an early metal's d and 0.7 for a metal's p."}, "notes": ["Our DFT code projects the states on free atoms' orbitals, made orthogonal by Löwdin's method, and our own script averages over energy, so counts and shares are approximate.", "A shell's centre is the mean energy of the middle 80% of its filled states, over all its element's atoms, and its marks are the means around their 10% and 90% points. Its count includes its share of the bonds, so a formally empty shell has one too.", "In our tests against measurement (in arXiv:1505.05245 and arXiv:2007.11150), r²SCAN put the d states of Zn and Cd 1.6 to 3.2 eV too high.", "Energies are from the valence-band top, and states are counted down to −17 eV. A shell may have gaps between its marks, so its centre is a mean and needn't be a level. Weight in a distant band can pull a mark far out, and the centre too.", "The shares of the highest filled and the lowest empty state are means over any states that are degenerate with them. Those within 0.3 eV can differ, since a flatter band nearby can outweigh that state.", "The rest of the states lies in shells that aren't named, such as most elements' outer s, or in no orbital, as between the atoms. Most metals' empty p shells aren't projected on, so their neighbours' counts and shares take in part of that weight.", "These states are calculated without spin–orbit coupling, which would split Br 4p, In 5p and Tl 6p.", "The remaining notes are on the crystal's structure and ground state.", "Without spin–orbit coupling, the gap in r²SCAN+rVV10 of a halide of Tl or Pb is typically about 10% too narrow.", "With spin–orbit coupling a gap in r²SCAN+rVV10 is usually too narrow, so it needn't be nearer the real one than the gap without."], "values": {"filled_shells": {"Tl 6s": {"electrons_per_atom": 2.0, "centre_eV": -3.91, "lower_mark_eV": -4.9, "upper_mark_eV": -0.9}, "Tl 6p": {"electrons_per_atom": 0.8, "centre_eV": null, "lower_mark_eV": null, "upper_mark_eV": -1.4}, "Cd 4d": {"electrons_per_atom": 10.0, "centre_eV": -7.92, "lower_mark_eV": -8.0, "upper_mark_eV": -7.7}, "In 5s": {"electrons_per_atom": 1.9, "centre_eV": -2.13, "lower_mark_eV": -4.4, "upper_mark_eV": -0.2}, "In 5p": {"electrons_per_atom": 0.8, "centre_eV": null, "lower_mark_eV": null, "upper_mark_eV": -1.6}, "Br 4p": {"electrons_per_atom": 5.5, "centre_eV": -2.06, "lower_mark_eV": -4.0, "upper_mark_eV": -1.0}}, "shares_within_0.3_eV_of_the_valence_band_top_percent": {"Br 4p": 50, "In 5s": 41, "Tl 6s": 3, "Tl 6p": 1, "In 5p": 1, "Cd 4d": 1, "the rest": 3}, "shares_within_0.3_eV_of_the_conduction_band_bottom_percent": {"In 5p": 31, "Tl 6p": 23, "Br 4p": 14, "the rest": 31}, "shares_of_the_highest_filled_state_percent": {"Br 4p": 56, "In 5s": 32, "Tl 6s": 8, "In 5p": 1, "Tl 6p": 1, "Cd 4d": 1, "the rest": 2}, "shares_of_the_lowest_empty_state_percent": {"In 5p": 29, "Tl 6p": 25, "Br 4p": 11, "Tl 6s": 1, "the rest": 34}}, "structure": {"cell": {"a": 7.465, "b": 7.389, "c": 8.918, "beta": 107.83}, "sites": [["Tl", "2e", 0.2234, 0.25, 0.055], ["Cd", "2e", 0.7693, 0.25, 0.2001], ["In", "2e", 0.2487, 0.25, 0.5585], ["Br", "2e", 0.5707, 0.25, 0.3911], ["Br", "2e", 0.5834, 0.25, 0.9035], ["Br", "4f", -0.0196, 0.0107, 0.7329]], "relaxed_in": "r²SCAN+rVV10", "starting_structure": "a calculated one from the Alexandria database"}, "ground_state": {"method": "r²SCAN+rVV10", "program": "our DFT code", "energy_above_hull_meV_per_atom": 70, "magnetic_order": "none"}, "notes_on_the_results": {"notes": ["Part of Tl 6p lies far down, among the s bands, which pull its lower mark down to −14.5 eV, and can pull its centre too, which comes out at −4.31 eV, so neither is given as a value.", "Part of In 5p lies far down, among the s bands, which pull its lower mark down to −14.5 eV, and can pull its centre too, which comes out at −4.57 eV, so neither is given as a value."]}, "run_times": {"this_property": ["Our DFT code, r²SCAN+rVV10 single point with density of states (14 atoms, 48 k-points, 448-point k-mesh for the density of states): 47 s on 16 vCPUs (Intel Xeon)."]}}